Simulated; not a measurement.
{"formula": "Ba6Sn2P", "space_group": "P2_1/c", "property": "Bader charges", "method": {"name": "r²SCAN, with Bader's analysis of the density", "program": "our DFT code", "known_error": "In our tests on over 100 crystals, our DFT code's and VASP's mean charges of an element differed by 0.01 e in the median, and by about 0.3 e at most, in perchlorates, where our DFT code's match a calculation with all the electrons."}, "notes": ["A Bader charge is not an oxidation state: in a salt it's usually smaller, and in an alloy it also counts how the atoms share the space.", "Our own script averages the atoms' charges, and gives any maximum of the density on a bond between two like atoms of a non-metal or metalloid to those atoms.", "The values leave out spin–orbit coupling.", "The remaining notes are on the crystal's structure and ground state.", "r²SCAN can choose the wrong magnetic order, or give one to a crystal that really has none."], "caution": "The crystal's structure or ground state is in some doubt; see the notes after the results.", "values": {"mean_charges_e": {"Ba": 1.13, "Sn": -2.25, "P": -1.89}, "mean_basin_volumes_Å3": {"Ba": 37.9, "Sn": 73.1, "P": 40.0}, "electrons_outside_the_atoms_per_formula_unit": 0.37}, "structure": {"cell": {"a": 8.094, "b": 8.958, "c": 14.214, "beta": 124.48}, "sites": [["Ba", "4e", 0.1412, 0.0397, 0.2501], ["Ba", "4e", 0.2302, 0.6945, 0.0552], ["Ba", "4e", 0.3739, 0.1777, 0.0614], ["Sn", "4e", 0.2729, 0.085, 0.7461], ["P", "2a", 0, 0, 0]], "relaxed_in": "r²SCAN", "starting_structure": "a calculated one from the Alexandria database"}, "ground_state": {"method": "r²SCAN", "program": "our DFT code", "energy_above_hull_meV_per_atom": 40, "magnetic_order": "ferromagnetic", "kind_of_order_is_decided_in_this_method": false}, "notes_on_the_results": {"notes": ["The density has maxima away from the nuclei, whose 0.37 electrons per formula unit belong to no atom.", "The basins leave out 3% of the cell, where the density is under 0.001 electrons per bohr³ or belongs to no atom.", "The remaining notes are on the crystal's structure and ground state.", "The magnetic order is undecided, since a rougher run with opposed spins, which are slight within the atomic spheres, ended near or below parallel spins and wasn't followed up.", "In r²SCAN, a gap as narrow as this crystal's is often half the real one, or less."]}, "run_times": {"this_property": ["Our DFT code, r²SCAN single point with Bader charges (18 atoms, 54 k-points, spin-polarised): 73 s on 16 vCPUs (AMD EPYC)."]}}